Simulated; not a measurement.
{"formula": "RbYGeS4", "space_group": "P2_1/m", "property": "orbital make-up of the electronic states", "method": {"name": "r²SCAN+rVV10, with Löwdin's projections of the states", "program": "our DFT code", "known_error": "In our tests on 61 crystals, our DFT code and VASP agreed within 0.05 eV on a centre and 1 point on a share nine times in ten, but another choice of orbitals often changes a share by 10 to 60% of itself, and typically moves a centre by 0.1 eV, or by 0.3 for an early metal's d and 0.7 for a metal's p."}, "notes": ["Our DFT code projects the states on free atoms' orbitals, made orthogonal by Löwdin's method, and our own script averages over energy, so counts and shares are approximate.", "A shell's centre is the mean energy of the middle 80% of its filled states, over all its element's atoms, and its marks are the means around their 10% and 90% points. Its count includes its share of the bonds, so a formally empty shell has one too.", "Energies are from the valence-band top, and states are counted down to −17 eV. A shell may have gaps between its marks, so its centre is a mean and needn't be a level. Weight in a distant band can pull a mark far out, and the centre too.", "The shares of the highest filled and the lowest empty state are means over any states that are degenerate with them. Those within 0.3 eV can differ, since a flatter band nearby can outweigh that state.", "The rest of the states lies in shells that aren't named, such as most elements' outer s, or in no orbital, as between the atoms. Most metals' empty p shells aren't projected on, so their neighbours' counts and shares take in part of that weight.", "The d shell of Y is wide enough to take in part of the neighbours' states, so its weight in the filled states can be too high.", "These states are calculated without spin–orbit coupling, which would split Rb 4p.", "The remaining notes are on the crystal's structure and ground state.", "The gap in r²SCAN+rVV10 is typically 20 to 30% too narrow, by our tests."], "values": {"filled_shells": {"Rb 4p": {"electrons_per_atom": 6.0, "centre_eV": -10.18, "lower_mark_eV": -10.3, "upper_mark_eV": -10.1}, "Y 4d": {"electrons_per_atom": 1.7, "centre_eV": null, "lower_mark_eV": null, "upper_mark_eV": -1.0}, "Ge 4s": {"electrons_per_atom": 1.1, "centre_eV": -10.06, "lower_mark_eV": -13.9, "upper_mark_eV": -6.7}, "Ge 4p": {"electrons_per_atom": 2.2, "centre_eV": null, "lower_mark_eV": null, "upper_mark_eV": -2.9}, "S 3p": {"electrons_per_atom": 4.7, "centre_eV": -2.01, "lower_mark_eV": -4.5, "upper_mark_eV": -0.7}}, "shares_within_0.3_eV_of_the_valence_band_top_percent": {"S 3p": 97, "Y 4d": 1, "the rest": 2}, "shares_within_0.3_eV_of_the_conduction_band_bottom_percent": {"Y 4d": 44, "Ge 4s": 23, "S 3p": 22, "Ge 4p": 1, "the rest": 9}, "shares_of_the_highest_filled_state_percent": {"S 3p": 97, "Y 4d": 1, "the rest": 1}, "shares_of_the_lowest_empty_state_percent": {"Y 4d": 44, "S 3p": 24, "Ge 4s": 20, "Ge 4p": 2, "the rest": 10}}, "structure": {"cell": {"a": 6.428, "b": 6.647, "c": 8.896, "beta": 108.49}, "sites": [["Rb", "2e", 0.2437, 0.25, 0.4406], ["Y", "2e", 0.2722, 0.25, 0.9487], ["Ge", "2e", 0.7213, 0.25, 0.829], ["S", "2e", 0.9187, 0.25, 0.67], ["S", "2e", 0.9357, 0.25, 0.0765], ["S", "4f", 0.4896, 0.506, 0.7942]], "relaxed_in": "r²SCAN+rVV10", "starting_structure": "a calculated one from the Alexandria database"}, "ground_state": {"method": "r²SCAN+rVV10", "program": "our DFT code", "energy_above_hull_meV_per_atom": 0, "magnetic_order": "none"}, "notes_on_the_results": {"notes": ["Part of Y 4d lies far down, among the s bands, which pull its lower mark down to −11.9 eV, and can pull its centre too, which comes out at −3.34 eV, so neither is given as a value.", "Part of Ge 4p lies far down, among the s bands, which pull its lower mark down to −12.2 eV, and can pull its centre too, which comes out at −6.38 eV, so neither is given as a value.", "The highest energy at which Rb 4p holds most of the states is −10.07 eV, and the next band begins 2.80 eV above that."]}, "run_times": {"this_property": ["Our DFT code, r²SCAN+rVV10 single point with density of states (14 atoms, 48 k-points, 567-point k-mesh for the density of states): 20 s on 16 vCPUs (AMD EPYC)."]}}